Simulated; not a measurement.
{"material": "SnSe₂ on SnS", "family": "stacked monolayers of unlike semiconductors", "design": {"first": "SnS", "second": "SnSe2"}, "what": "The band offsets of one monolayer on another. The barrier for an electron is the second sheet's conduction edge less the first's, and for a hole the first's valence edge less the second's. Where a sheet's two faces are of different elements, the one named last faces the other sheet. A polar sheet's free structure may be given either way up. No sheet's stability was tested. Structures are Cartesian, in Å.", "method": "The programs are VASP 6.6.1 (our patched build r9) and our DFT code, both without spin polarisation. Each free sheet is relaxed in r²SCAN+rVV10 in VASP, within its structure type, after a rough relaxation in PBEsol. Its band edges against the vacuum are from HSE06 in VASP, plus a shift by spin–orbit coupling. Its r²SCAN edges, which are given for comparison, are also VASP's, without the coupling. For SnS, the spin–orbit shift is from r²SCAN in VASP. For SnSe₂, the spin–orbit shift is from r²SCAN in VASP. A slightly strained common cell gives the spacing, the binding and the dipole that joining makes, which is added to the offsets. The stack is relaxed in r²SCAN+rVV10 in VASP, with no dipole correction, and then in our DFT code, with a dipole correction, to forces of 0.03 eV/Å. Its binding and dipole are from single points in r²SCAN+rVV10 in our DFT code, with a dipole correction and without spin–orbit coupling. The common cell stands for a twisted or incommensurate stack, on which the spacing and binding depend. The sheets' mixing of states and screening of each other are left out, as are excitons, and an alloy is one ordered cell. The check against measurements used only VASP, with spin–orbit shifts from r²SCAN, so the steps in our DFT code are untested against measurement.", "check_against_measurements": {"summary": "No barrier for electrons was scored against a measurement in this family. Five between dichalcogenides of Mo, W or Pt were missed by 0.07 eV on average (Baranowski 2017, Li 2021, Catanzaro 2023, Zhao 2024, Zhang 2025). The one that was found for another sheet, from MoS₂ into BN, is converted from two measurements for holes that disagree (Xing 2020, Huberich 2026), and the calculation is 1.3 eV under their mean. The barrier for holes failed its check, mostly through doubtful measurements that it missed by up to 2.8 eV, as from WSe₂ into SnS₂ (Zribi 2019). It was 0.4 to 0.5 eV too small into BN from three dichalcogenides (Ulstrup 2019, Sushko 2020, Magorrian 2022), and 0.4 too large from MoSe₂ into PbI₂ (Xiao 2020). From WS₂ into GaS it is 0.97 eV, against 0.58 for stoichiometric GaS and 0.92 for a sulphur-poor film (Lu 2021). The least change below is a guess from those misses. No binding energy was checked.", "properties": {"barrier for electrons": {"bar": "unchecked", "least_change_taken_as_resolved": "0.6 eV"}}, "failed": {"barrier for holes": "an error in a change of 1.12 eV, against a bar of 0.35 and 1.07 for predicting no change, mostly through three doubtful measurements among nine"}}, "caution": "Some of these results are doubtful; see the notes after them.", "first": {"name": "SnS", "formula": "SnS", "structure_type": "puckered, like black phosphorus", "edges_against_the_facing_vacuum_eV": {"r2SCAN": {"valence": -4.925, "conduction": -3.03}, "HSE06": {"valence": -5.128, "conduction": -2.912}, "HSE06_with_spin_orbit_shift": {"valence": -5.123, "conduction": -2.997}}, "edges_in_this_cell's_zone": ["0.56 Å⁻¹ from Γ", "0.66 Å⁻¹ from Γ"], "gap_eV": 2.126, "least_direct_gap_eV": 2.324, "vacuum_rise_from_far_to_facing_side_eV": -0.0, "before_relaxing": {"symbols": ["Sn", "S", "Sn", "S"], "cell": [[4.026, 0.0, 0.0], [0.0, 4.4408, 0.0], [0.0, 0.0, 16.5864]], "positions": [[0.0, 0.177632, 9.5864], [2.013, 2.042768, 9.5864], [2.013, 2.398032, 7.0], [0.0, -0.177632, 7.0]]}, "relaxed": {"symbols": ["Sn", "S", "Sn", "S"], "cell": [[3.966142, 0.0, 0.0], [0.0, 4.347258, 0.0], [0.0, 0.0, 16.953471]], "positions": [[0.0, 0.215361, 9.953471], [1.983071, 1.958268, 9.53263], [1.983071, 2.38899, 7.0], [0.0, 4.131897, 7.420841]]}}, "second": {"name": "SnSe2", "formula": "SnSe2", "structure_type": "octahedra, like CdI₂", "edges_against_the_facing_vacuum_eV": {"r2SCAN": {"valence": -6.34, "conduction": -5.214}, "HSE06": {"valence": -6.574, "conduction": -5.08}, "HSE06_with_spin_orbit_shift": {"valence": -6.52, "conduction": -5.068}}, "edges_in_this_cell's_zone": ["Γ", "M"], "gap_eV": 1.452, "least_direct_gap_eV": 1.83, "vacuum_rise_from_far_to_facing_side_eV": -0.0, "before_relaxing": {"symbols": ["Se", "Sn", "Se"], "cell": [[3.7037, 0.0, 0.0], [-1.85185, 3.207498, 0.0], [0.0, 0.0, 16.922763]], "positions": [[-0.0, 2.138332, 7.0], [0.0, 0.0, 8.461381], [1.85185, 1.069166, 9.922763]]}, "relaxed": {"symbols": ["Se", "Sn", "Se"], "cell": [[3.819432, 0.0, 0.0], [-1.909716, 3.307725, 0.0], [0.0, 0.0, 17.158352]], "positions": [[-0.0, 2.20515, 7.0], [-0.0, 0.0, 8.579176], [1.909716, 1.102575, 10.158352]]}}, "alignment": "type II, with electrons in SnSe₂ and holes in SnS, 0.63 eV apart", "barriers_from_first_into_second_eV": {"electron": -1.492, "hole": 0.818}, "stack": {"principal_strains": [[0.0073, -0.0183], [0.0194, -0.0071]], "spacing_A": 3.088, "rigid_binding_meV_per_A2": 20.27, "rise_of_second_sheet_by_the_dipole_eV": 0.578, "before_relaxing": {"symbols": ["Sn", "S", "Sn", "S", "Sn", "S", "Sn", "S", "Sn", "S", "Sn", "S", "Sn", "S", "Sn", "S", "Sn", "S", "Sn", "S", "Sn", "S", "Sn", "S", "Se", "Sn", "Se", "Se", "Sn", "Se", "Se", "Sn", "Se", "Se", "Sn", "Se", "Se", "Sn", "Se", "Se", "Sn", "Se", "Se", "Sn", "Se", "Se", "Sn", "Se"], "cell": [[7.786956, 0.0, 0.0], [3.893478, 13.136678, 0.0], [0.0, 0.0, 23.927823]], "positions": [[7.786956, 8.540857, 9.953471], [5.840217, 6.785267, 9.53263], [5.840217, 6.351411, 7.0], [7.786956, 4.595821, 7.420841], [7.786956, 4.161964, 9.953471], [5.840217, 2.406374, 9.53263], [5.840217, 1.972518, 7.0], [7.786956, 0.216928, 7.420841], [3.893478, 8.540857, 9.953471], [9.733695, 6.785267, 9.53263], [1.946739, 6.351411, 7.0], [3.893478, 4.595821, 7.420841], [3.893478, 4.161964, 9.953471], [1.946739, 2.406374, 9.53263], [1.946739, 1.972518, 7.0], [3.893478, 0.216928, 7.420841], [7.786956, 12.919749, 9.953471], [5.840217, 11.164159, 9.53263], [5.840217, 10.730303, 7.0], [7.786956, 8.974713, 7.420841], [3.893478, 12.919749, 9.953471], [9.733695, 11.164159, 9.53263], [9.733695, 10.730303, 7.0], [3.893478, 8.974713, 7.420841], [8.096956, 8.927785, 16.927823], [10.043695, 10.022508, 15.348647], [8.096956, 11.117231, 13.769471], [6.150217, 5.643616, 16.927823], [8.096956, 6.738339, 15.348647], [6.150217, 7.833062, 13.769471], [4.203478, 2.359446, 16.927823], [6.150217, 3.454169, 15.348647], [4.203478, 4.548893, 13.769471], [6.150217, 12.211954, 16.927823], [4.203478, 0.17, 15.348647], [2.256739, 1.264723, 13.769471], [4.203478, 8.927785, 16.927823], [6.150217, 10.022508, 15.348647], [4.203478, 11.117231, 13.769471], [2.256739, 5.643616, 16.927823], [4.203478, 6.738339, 15.348647], [10.043695, 7.833062, 13.769471], [8.096956, 2.359446, 16.927823], [2.256739, 3.454169, 15.348647], [8.096956, 4.548893, 13.769471], [10.043695, 12.211954, 16.927823], [0.31, 0.17, 15.348647], [6.150217, 1.264723, 13.769471]]}, "relaxed": {"symbols": ["Sn", "S", "Sn", "S", "Sn", "S", "Sn", "S", "Sn", "S", "Sn", "S", "Sn", "S", "Sn", "S", "Sn", "S", "Sn", "S", "Sn", "S", "Sn", "S", "Se", "Sn", "Se", "Se", "Sn", "Se", "Se", "Sn", "Se", "Se", "Sn", "Se", "Se", "Sn", "Se", "Se", "Sn", "Se", "Se", "Sn", "Se", "Se", "Sn", "Se"], "cell": [[7.786956, 0.0, 0.0], [3.893478, 13.136678, 0.0], [0.0, 0.0, 23.439862]], "positions": [[7.94226, 8.960891, 9.999982], [5.995508, 7.233296, 9.463358], [5.995214, 6.812742, 6.928052], [7.942116, 5.072146, 7.370631], [7.942007, 4.804011, 9.986783], [5.995299, 3.008764, 9.761952], [5.995618, 2.471668, 7.234994], [7.942344, 0.717745, 7.671769], [4.048779, 8.960882, 9.999976], [9.888996, 7.23328, 9.463355], [2.101727, 6.812731, 6.928049], [4.048642, 5.072203, 7.370638], [4.048537, 4.80402, 9.986789], [2.101812, 3.008786, 9.761945], [2.102149, 2.471679, 7.23499], [4.048863, 0.71769, 7.671747], [7.942192, 13.373267, 10.217699], [5.995421, 11.599327, 9.788317], [5.995716, 11.300244, 7.208389], [7.942491, 9.521665, 7.49095], [4.048722, 13.37326, 10.217716], [9.888889, 11.599349, 9.788313], [9.889204, 11.30025, 7.208386], [4.049009, 9.521608, 7.490933], [7.941991, 8.427151, 16.197809], [9.888344, 9.529862, 14.652505], [7.941419, 10.694847, 13.132361], [5.994761, 5.214734, 16.259829], [7.941477, 6.231945, 14.633729], [5.994676, 7.323351, 13.044497], [4.048324, 1.860456, 16.414752], [5.995123, 2.938934, 14.839514], [4.048016, 3.942889, 13.191091], [5.995437, 11.651694, 16.341932], [4.048389, -0.334085, 14.834379], [2.101489, 0.754255, 13.255199], [4.048512, 8.427155, 16.197808], [5.994868, 9.529864, 14.652506], [4.047942, 10.694845, 13.13237], [2.101288, 5.214737, 16.259829], [4.047999, 6.231948, 14.633726], [9.888157, 7.323347, 13.044495], [7.9418, 1.860465, 16.41476], [2.101642, 2.938933, 14.839519], [7.941497, 3.942888, 13.19109], [9.888912, 11.651696, 16.341934], [0.154912, -0.334082, 14.834386], [5.994972, 0.75425, 13.255201]]}}, "notes_on_the_results": {"warnings": ["Whatever its alignment is said to be, the junction has next to no gap, by HSE06's or r²SCAN's edges or at the k-points of the strained stack. Electrons can then cross between the sheets, which the stack's coarse k-mesh counts badly, so the dipole, the barriers and the type of alignment are unreliable.", "SnSe₂ isn't polar when free, but distorts in the stack. By our DFT code's single point on that sheet alone, the vacuum level then falls by 0.05 eV across it (3% of the smaller gap), from the first sheet's side to the second's. The dipole and the barriers leave that step out.", "In this cell SnS ripples by 0.3 Å from crest to trough, in r²SCAN+rVV10. The spacing is between the faces' mean heights, and the binding is against the sheets held in that shape."]}, "run_times": ["relaxation in r²SCAN+rVV10, in our DFT code (48 atoms): 95 s on 8 vCPUs (AMD EPYC).", "single point in r²SCAN+rVV10, in our DFT code, 3 runs (24 to 48 atoms): 13 to 28 s each on 8 vCPUs (AMD EPYC)."]}